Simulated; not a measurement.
{"formula": "Ba3CaFe2O9", "space_group": "P6_3/mmc", "property": "Bader charges", "method": {"name": "r²SCAN+U (U = 2.5 eV on Fe), with Bader's analysis of the density", "program": "our DFT code", "known_error": "In our tests on over 100 crystals, our DFT code's and VASP's mean charges of an element differed by 0.01 e in the median, and by about 0.3 e at most, in perchlorates, where our DFT code's match a calculation with all the electrons."}, "notes": ["Sites are numbered by element in the order of the structure's list, and are given only where an element's atoms differ by 0.05 e or more.", "A Bader charge is not an oxidation state: in a salt it's usually smaller, and in an alloy it also counts how the atoms share the space.", "Our own script averages the atoms' charges, and gives any maximum of the density on a bond between two like atoms of a non-metal or metalloid to those atoms.", "The remaining notes are on the crystal's structure and ground state.", "In our tests on oxides, the gap in r²SCAN with a U missed measured ones by 0.5 eV on average, and was about as often too wide as too narrow.", "r²SCAN+U can choose the wrong magnetic order, or give one to a crystal that really has none."], "values": {"mean_charges_e": {"Ba": 1.61, "Ca": 1.56, "Fe": 1.97, "O": -1.15}, "charges_of_unlike_sites_e": {"O1": -1.11, "O2": -1.17}, "mean_basin_volumes_Å3": {"Ba": 22.5, "Ca": 10.5, "Fe": 6.2, "O": 12.9}}, "structure": {"cell": {"a": 5.798, "c": 14.208}, "sites": [["Ba", "2b", 0, 0, 0.25], ["Ba", "4f", "1/3", "2/3", 0.092], ["Ca", "2a", 0, 0, 0], ["Fe", "4f", "1/3", "2/3", 0.6584], ["O", "6h", 0.5237, 0.0474, 0.25], ["O", "12k", 0.1821, 0.3642, 0.5918]], "relaxed_in": "r²SCAN+U (U = 2.5 eV on Fe)", "starting_structure": "a guess, made by putting other elements into another crystal's structure, and relaxing or resizing it with learned potentials"}, "ground_state": {"method": "r²SCAN+U", "program": "our DFT code", "energy_above_hull_meV_per_atom": 0, "magnetic_order": "antiferromagnetic"}, "run_times": {"this_property": ["Our DFT code, r²SCAN+U single point with Bader charges (30 atoms, 147 k-points, spin-polarised): 67 s on 16 vCPUs (AMD EPYC)."]}}